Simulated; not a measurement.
{"formula": "Y3Ag3HfTe8", "space_group": "R-3m", "property": "spin–orbit splittings at the band edges", "method": {"name": "r²SCAN with spin–orbit coupling", "program": "dft", "known_error": "In our tests on 11 semiconductors with no atom heavier than tellurium, r²SCAN's split-off energies were typically 5% under the measured ones (in Carrier and Wei, arXiv:cond-mat/0403409), while its gaps are usually too narrow, and its spin splittings have had only one test against measurement (Sakano et al., arXiv:1205.3005)."}, "notes": ["The bands, and so the gap, were made self-consistent with spin–orbit coupling, with no atom moved.", "The crystal has an inversion, which with time reversal keeps every level twofold, so no band's spins are split.", "Coordinates of k are in the reciprocal axes of the conventional cell.", "The remaining notes are on the crystal's structure and ground state.", "r²SCAN+rVV10 puts Cu's and Ag's filled d levels too high, so such a compound's gap is typically 0.6 to 1.1 eV too narrow, and can close.", "With spin–orbit coupling a gap in r²SCAN+rVV10 is usually too narrow, so it needn't be nearer the real one than the gap without."], "values": {"r²SCAN_gap_without_the_coupling_eV": 0.74, "r²SCAN_gap_with_the_coupling_eV": 0.49, "valence_top_at": "zone-boundary point k = (0, 0, 1.5)", "conduction_bottom_at": "Γ", "valence_spin_splitting_meV": 0, "valence_spin_splitting_coefficient_α_eV_Å": 0, "conduction_spin_splitting_meV": 0, "conduction_spin_splitting_coefficient_α_eV_Å": 0}, "structure": {"cell": {"a": 8.614, "c": 21.08}, "sites": [["Ag", "9d", 0.5, 0, 0.5], ["Y", "9e", 0.5, 0, 0], ["Hf", "3a", 0, 0, 0], ["Te", "6c", 0, 0, 0.2477], ["Te", "18h", 0.1591, 0.8409, 0.0815]], "relaxed_in": "r²SCAN+rVV10", "starting_structure": "a calculated one from the Alexandria database"}, "ground_state": {"method": "r²SCAN+rVV10", "program": "dft", "energy_above_hull_meV_per_atom": 71, "magnetic_order": "none"}, "notes_on_the_results": {"notes": ["Without the coupling, the conduction edge at Γ has three levels within 157 meV. With it, the second pair of levels there lies 10 meV higher than the first, and the third 177 meV higher. The closest fit to one threefold level has a split-off energy of 21 meV. That doesn't count as a value, since the fit misses one of the levels by 9.5 meV.", "Without the coupling, the valence edge isn't a threefold level that lies clear of the other bands, so it gets no split-off energy."]}, "run_times": {"this_property": ["r²SCAN single point, 2 runs (15 atoms): 16 s (3×3×3 k-mesh) and 37 s (108 k-points) on 4 vCPUs (Intel Xeon).", "r²SCAN single point with band energies (15 atoms, 4×4×4 k-mesh, bands at 51 k-points): 11 s on 16 vCPUs (AMD EPYC).", "r²SCAN single point with band energies (15 atoms, 4×4×4 k-mesh, bands at 14 k-points): 36 s on 4 vCPUs (Intel Xeon).", "r²SCAN+SOC single point with band energies (15 atoms, 50 k-points, with a search for the band edges over many further k-points): 26 s on 16 vCPUs (AMD EPYC).", "Together these used 16 vCPU-minutes."]}}